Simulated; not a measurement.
{"step": "SiCl2SiCl3* → SiCl3* + SiCl2*", "face": "ZrSi₂(021)", "about": "Part of a network of reactions for the thermal atomic layer deposition of ZrSi2 on itself. The slab was cut from the crystal at rev-vdW-DF2's lattice (a = 3.698, b = 14.789, c = 3.674 Å), and is 8.9 Å thick, with its lowest 56% of atoms held and Si outermost. In rev-vdW-DF2 it had the lowest surface energy, by only 2.8%, of 36 endings of 9 low-index faces that aren't polar, each in its smallest cell, at chemical potentials midway between those of the film's equilibria with its two neighbouring solids. In rev-vdW-DF2's tests of this slab with Cl, CO and an adatom, a finer k-mesh than the energies' moved an energy of adsorption by up to 0.02 eV (1.3%), a wider cell (where the site was the same) by 0.03 eV (2.3%), and more held layers by 0.10 eV (7.1%), where the percentages are of those energies' mean size. By rev-vdW-DF2's static energies this ending would take up more Si even at the film's Si-poor limit, so a lone fragment here binds to a face that would probably be partly covered.", "method": "Plane-wave PAW DFT in our DFT code. rev-vdW-DF2 made the structures and vibrations, from starts that learned potentials proposed, and r²SCAN+rVV10, optB88-vdW and RPBE are single points on those structures. optB88-vdW is close kin to rev-vdW-DF2, so their agreement shows little, and RPBE has no dispersion, so it binds large fragments too weakly. A star marks what is adsorbed. Each fragment is alone in its cell on a clean face, where a film that grows is crowded and rough. Energies are electronic, with no zero-point energy unless they say so. The slab is Zr18Si36, with its lowest 30 atoms held, in a cell of 0.92 nm² by 27.5 Å, with a dipole correction. Its k-mesh is 2×2 shifted for structures and 3×3 for energies, which are extrapolated from a Gaussian smearing of 0.2 eV. Each energy had a search for lower electronic states. rev-vdW-DF2's also tested for a magnet, and the other methods have spin only where it found one. Wavenumbers are with the slab held still, so by the reduced mass the stretch of a bond to one of its atoms is too low, by up to about half where that atom is much the lighter. Reactants and products are each at their lowest found, and apart, from runs that aren't among those timed here. Atoms count as bonded within 1.22 times the sum of their covalent radii plus 0.1 Å, and hollows of different stacking aren't told apart.", "search": "The learned potential PET-MAD began 18 scans and 40 guesses with the bonds half made, and refined the lowest, which it also tried at 24 other places. Another learned potential climbed from 32 copies of the lowest tops. DFT tried 2 of the lowest paths, and a lower one may exist. Moves between sites and conformers are taken to be faster than the step. One calculator jumped between all these structures, which is the likely cause of any warning on its trajectory's energy.", "known_errors": ["Against 15 barriers of small molecules on Ru, Rh, Ir and NiAl, derived from measurements (three are those of functionals that match molecular beams, one of them RPBE), the mean absolute error was 0.41 eV (46% of the mean size) in rev-vdW-DF2, 0.50 (55%) in r²SCAN+rVV10, 0.35 (39%) in optB88-vdW and 0.16 (18%) in RPBE. On average rev-vdW-DF2 put the 7 from the gas 0.56 eV (77%) too low, the 5 splittings on the surface 0.29 eV (31%) too low and the 3 recombinations 0.28 eV (22%) too high. In rev-vdW-DF2, 29 differences between them of over 0.2 eV (0.87 on average) were 58% off, and 86% had the right sign. So rev-vdW-DF2 missed our pass mark (0.2 eV and 25%, with differences under 50% off and 85% right in sign). RPBE met it. Trends between faces are barely tested. No measured case had a halogen, a precursor or a large ligand, or was on Mo or a silicide.", "A random 162 steps were searched again on PET-MAD alone, about three times as hard and from another seed. In rev-vdW-DF2 its top was over 0.1 eV lower (about 14% of a typical barrier) in 24, and that much higher in 11. Only 10 of the lower ones were converged saddles that lead to the products, and those were at most 0.5 eV lower.", "As a test of the program alone, VASP made r²SCAN+rVV10 single points on the same structures for 1099 steps of smaller fragments without spin. Its barriers differed from our DFT code's by a mean 0.004 eV (0.6% of their mean size), and by at most 0.03."], "outcome": "The top is a saddle that was converged on DFT's forces, with a negative curvature along its mode. DFT relaxations from its two sides gave the structures before and after it. Those could stop at 0.05 eV/Å, so either may be a shelf and no true minimum.", "top_above_the_reactants_eV": {"r²SCAN+rVV10": 0.96, "optB88-vdW": 0.81, "RPBE": 0.83}, "reaction_energy_eV": {"rev-vdW-DF2": -0.77, "r²SCAN+rVV10": -0.92, "optB88-vdW": -0.69, "RPBE": -0.86, "range": "0.23 eV, 28% of their mean size (0.23 eV without RPBE)", "signs": "agree"}, "rates": {"about": "By transition-state theory, at kT/h over the highest in free energy of the top and the two sides, with no tunnelling, diffusion or count of equivalent paths. Where two fragments meet, a constant is per site, and is to be multiplied by both coverages. The adsorbate's atoms vibrate harmonically on a rigid slab, with imaginary modes and those under 50 cm⁻¹ raised to that, which understates the entropy of what is loosely bound.", "°C": [200, 300, 400], "forward": {"rev-vdW-DF2_zero_point_change_to_the_top_eV": -0.04, "rev-vdW-DF2_prefactor_over_the_top_at_300_°C_per_s": "3.9e+12", "log10_rate_constant_per_s": {"rev-vdW-DF2": [5.1, 6.4, 7.4], "r²SCAN+rVV10": [2.8, 4.5, 5.7], "optB88-vdW": [4.3, 5.8, 6.8], "RPBE": [4.1, 5.7, 6.7], "range": [2.3, 1.9, 1.7], "range_without_RPBE": [2.3, 1.9, 1.7]}}, "backward": {"rev-vdW-DF2_zero_point_change_to_the_top_eV": -0.03, "rev-vdW-DF2_prefactor_over_the_top_at_300_°C_per_s": "1.9e+12", "log10_rate_constant_per_s": {"rev-vdW-DF2": [-3.5, -0.7, 1.3], "r²SCAN+rVV10": [-7.5, -4.0, -1.6], "optB88-vdW": [-3.5, -0.7, 1.2], "RPBE": [-5.4, -2.3, -0.1], "range": [4.0, 3.3, 2.9], "range_without_RPBE": [4.0, 3.3, 2.9]}}}, "in_rev-vdW-DF2": {"apart": {"SiCl2SiCl3*": "Cl to 1 Zr (×2); Si to 1 Si", "SiCl3*": "Si to 1 Si; Cl to 1 Zr", "SiCl2*": "Si to 2 Si and 1 Zr"}, "along_the_path": {"before": {"eV_against_the_top_on_the_structures_mesh": -0.1, "parting_Si2–Si4_Å": 2.45, "bonded": "Cl to 1 Zr (×2); Si to 2 Si and 1 Zr"}, "top": {"eV_against_the_top_on_the_structures_mesh": 0.0, "parting_Si2–Si4_Å": 2.64, "bonded": "Cl to 1 Zr (×2); Si to 2 Si and 1 Zr; Si to 1 Si"}, "after": {"eV_against_the_top_on_the_structures_mesh": -0.55, "parting_Si2–Si4_Å": 3.54, "bonded": "Cl to 1 Zr (×3); Si to 2 Si and 1 Zr; Si to 1 Si"}}, "at_the_top": {"bonds_to_the_slab_Å": {"Cl1–Zr(s)": [2.88], "Si2–Si(s)": [2.52, 2.71], "Si2–Zr(s)": [2.81], "Si4–Si(s)": [2.69], "Cl7–Zr(s)": [2.99]}, "own_bonds_Å": {"Cl1–Si2": 2.26, "Si2–Cl3": 2.1, "Si2–Si4": 2.64, "Si4–Cl5": 2.07, "Si4–Cl6": 2.12, "Si4–Cl7": 2.16}, "bader_charge_e": -0.7, "bader_charges_e": {"Cl1": -0.69, "Si2": 1.05, "Cl3": -0.71, "Si4": 1.79, "Cl5": -0.7, "Cl6": -0.72, "Cl7": -0.72}, "work_function_eV": {"clean": 4.95, "with_it": 5.44}, "d_band_centre_of_the_bonded_atoms_when_clean_eV": 1.3, "largest_move_of_a_slab_atom_Å": 0.13, "wavenumbers_cm-1": "54i 35 43 55 59 82 103 106 115 128 140 151 161 170 189 232 318 396 446 470 516", "structure_Å": "Cl1 0.00 0.00 1.59; Si2 1.54 1.64 1.36; Cl3 1.08 2.87 2.99; Si4 3.25 0.01 2.54; Cl5 3.21 0.42 4.57; Cl6 3.15 -2.11 2.50; Cl7 5.30 0.43 2.02; Zr(s) 0.27 -0.58 -1.21; Zr(s) 2.30 2.45 -1.22; Si(s) -0.40 2.24 -0.43; Si(s) 2.76 -0.02 -0.10; Zr(s) 5.27 0.53 -0.97"}}, "run_times": ["a search for a fragment's poses with the learned potential PET-MAD (61 atoms): 355 s on 16 vCPUs (Intel Xeon).", "a search for a step's saddles with the learned potential PET-MAD (61 atoms): 844 s on 16 vCPUs (Intel Xeon).", "rev-vdW-DF2 search for a saddle and its ends in our DFT code, with the learned potential PET-MAD choosing the steps, 2 runs (61 atoms): 347 to 421 s each on 16 vCPUs (AMD EPYC).", "rev-vdW-DF2 relaxation of a slab in our DFT code (54 atoms): 18 s on 16 vCPUs (AMD EPYC).", "rev-vdW-DF2 single point on a slab in our DFT code, with a search for lower electronic states, 3 runs (54 to 61 atoms): 10 to 330 s each on 16 vCPUs (AMD EPYC, Intel Xeon).", "r²SCAN+rVV10 single point on a slab in our DFT code, with a search for lower electronic states, 2 runs (54 to 61 atoms): 59 to 227 s each on 16 vCPUs (AMD EPYC, Intel Xeon).", "optB88-vdW single point on a slab in our DFT code, with a search for lower electronic states, 2 runs (54 to 61 atoms): 26 to 75 s each on 16 vCPUs (AMD EPYC, Intel Xeon).", "RPBE single point on a slab in our DFT code, with a search for lower electronic states, 2 runs (54 to 61 atoms): 14 to 42 s each on 16 vCPUs (AMD EPYC, Intel Xeon).", "searches for saddles and their ends with a learned potential, and not DFT (61 atoms): 23 s on one shared H100.", "rev-vdW-DF2 force constants of an adsorbate by finite differences in our DFT code, 2 runs (61 atoms): 153 to 401 s each on 16 vCPUs (AMD EPYC, Intel Xeon)."]}